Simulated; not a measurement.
{"formula": "Ga2S3", "space_group": "Cc", "property": "relaxed structure and ground state", "method": {"name": "vdW-DF3-opt2", "program": "VASP 6.6.1", "in_general": "The crystal is relaxed with density functional theory in VASP, a plane-wave PAW code, using vdW-DF3-opt2, a nonlocal van der Waals functional, with spin. DFT starts from a learned potential's guess (PET-MAD or PET-OMat) where that lies near the starting structure, and from the starting structure too where the guess goes far. A few collinear magnetic orders are tried wherever a moment survives, and the relaxation keeps the starting symmetry unless such an order lowers it. All this is at 0 K, for perfectly ordered crystals, without zero-point energy, spin–orbit coupling or a Hubbard U. VASP gives the energies, forces and stresses, and our own optimiser moves the atoms and the cell, with the stress corrected for the finite cutoff."}, "structure": {"cell": {"a": 11.124, "b": 6.403, "c": 7.061, "beta": 121.04}, "sites": [["Ga", "4a", 0, 0.0678, 0], ["Ga", "4a", 0.1587, 0.4032, 0.4914], ["S", "4a", 0.0225, 0.4189, 0.1066], ["S", "4a", 0.2081, 0.0837, 0.6332], ["S", "4a", 0.3617, 0.3996, 0.1137]], "relaxed_in": "vdW-DF3-opt2", "starting_structure": "a measured one from the Crystallography Open Database", "before_relaxation": {"space_group": "Cc", "cell": {"a": 11.107, "b": 6.395, "c": 7.021, "beta": 121.17}, "sites": [["Ga", "4a", 0, 0.0679, 0], ["Ga", "4a", 0.1581, 0.4023, 0.4905], ["S", "4a", 0.0262, 0.416, 0.1072], ["S", "4a", 0.2053, 0.0861, 0.6318], ["S", "4a", 0.3625, 0.4075, 0.1157]]}}, "values": {"volume_Å3_per_atom": 21.55, "density_g_per_cm3": 3.63, "formation_energy_eV_per_atom": -0.702, "band_gap_eV": 1.62, "least_direct_gap_eV": 1.62, "magnetic_order": "none"}, "measured": ["Measured at 294 K: a = 11.107 Å, b = 6.395 Å, c = 7.021 Å and β = 121.17° (Zeitschrift für Kristallographie - New Crystal Structures 216, 327, 2001; COD 8101056). The relaxed volume is 1.0% larger. In the measured cell, the relaxed fractional coordinates put every atom within 0.06 Å of its measured place."], "notes_on_the_results": {"notes": ["Relaxed Ga₂S₃: space group Cc, 10 atoms in the primitive cell, 21.55 Å³ per atom, 3.63 g/cm³", "Neighbours: Ga1 has 4 S at 2.22 to 2.35 Å [GaS₄ tetrahedron, angles 101 to 116°]. Ga2 has 4 S (1 at 2.22, 2 at 2.33 and 1 at 2.35 Å) [GaS₄ tetrahedron, angles 104 to 115°]. S1 has 3 Ga (1 at 2.33, 1 at 2.34 and 1 at 2.35 Å). S2 has 2 Ga at 2.22 Å (104° apart). S3 has 3 Ga (2 at 2.33 and 1 at 2.35 Å). The shortest Ga–Ga distance is 3.51 Å.", "Formation energy: −0.702 eV per atom, from α-Ga (space group Cmce) and orthorhombic S₈ (space group Fddd).", "Magnetism: no moments survive from a start with parallel spins.", "Band gap (vdW-DF3-opt2): 1.62 eV, direct, at Γ."]}, "run_times": {"this_calculation": ["VASP, vdW-DF3-opt2 single point, 2 runs (10 atoms): 48 s (100 k-points) and 54 s (3×3×3 k-mesh, spin-polarised, light settings) on 16 vCPUs (AMD EPYC).", "The learned potential PET-OMat, finite-difference Hessian to precondition DFT's relaxation (10 atoms): 10 s on 4 vCPUs (Intel Xeon).", "VASP, vdW-DF3-opt2 relaxation (10 atoms, 3×3×3 k-mesh, 3 steps): 1.8 min on 16 vCPUs (Intel Xeon).", "VASP, vdW-DF3-opt2 single point with band energies (10 atoms, 48 k-points, bands at 113 k-points): 2.0 min on 16 vCPUs (Intel Xeon).", "Together these used 89 vCPU-minutes."]}}